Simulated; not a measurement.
{"series": "Capture at the levels of Ge_Si–O_i in α-quartz SiO₂", "what_changes": "the charge", "about": "These values are gathered from the members' own records, and the series may have further members that aren't given here. A pair of members is compared in the methods that have both. The methods disagree on it if two put it in opposite orders, each by more than any stated margin, and it's otherwise too close to tell if one is within that margin. Signs are counted likewise. A percentage is null where the mean size is within the margin. Agreement between methods doesn't show that they're right.", "quantities": [{"quantity": "the level above the valence band, in eV", "methods_and_checks": ["DFT, in supercells of 120 to 224 sites, with the screened hybrid HSE06, r²SCAN with 1/ε∞ of exact exchange (DD-r²SCAN), the middle-range hybrid HISS and plain r²SCAN. Each has its own band edges and its own curves, along the line between the two charges' minima. A small v is a vacancy. HSE06's levels passed their lab check, missing 55 measured ones, mostly in Si, Ge and GaN, by 0.13 eV on average (10% of the gap), while HISS's and r²SCAN's failed it. HSE06's differences within a host missed by 0.14 eV, nearly their own mean size, its only three in oxides were about 0.4 eV too shallow, and no gate oxide or silicon nitride was checked."], "members": [{"member": "(+1/0)", "note": "Its own record has further notes.", "HSE06": 1.21, "DD-r²SCAN": 2.8, "HISS": 1.78, "r²SCAN": 0.35}, {"member": "(0/-1)", "note": "Its own record has further notes.", "HSE06": 3.86, "DD-r²SCAN": 5.48, "HISS": 4.65, "r²SCAN": 2.78}], "agreement": {"margin": 0.03, "all methods": {"on_each_member's_sign": {"agree": 2, "disagree": 0}, "on_each_pair's_order": {"disagree": 0}}, "DD-r²SCAN against HSE06": {"on_each_member's_sign": {"agree": 2, "disagree": 0}, "on_each_pair's_order": {"disagree": 0}, "mean_difference": 1.61, "mean_absolute_difference_as_percent_of_the_mean_size": 63.3, "mean_absolute_difference_in_changes_between_members_as_percent_of_their_mean_size": 1.1}, "HISS against HSE06": {"on_each_member's_sign": {"agree": 2, "disagree": 0}, "on_each_pair's_order": {"disagree": 0}, "mean_difference": 0.68, "mean_absolute_difference_as_percent_of_the_mean_size": 26.8, "mean_absolute_difference_in_changes_between_members_as_percent_of_their_mean_size": 8.3}, "r²SCAN against HSE06": {"on_each_member's_sign": {"agree": 2, "disagree": 0}, "on_each_pair's_order": {"disagree": 0}, "mean_difference": -0.97, "mean_absolute_difference_as_percent_of_the_mean_size": 38.3, "mean_absolute_difference_in_changes_between_members_as_percent_of_their_mean_size": 8.3}}}, {"quantity": "the mean of the two charges' relaxation energies, in eV", "methods_and_checks": ["DFT, in supercells of 120 to 224 sites, with the screened hybrid HSE06, r²SCAN with 1/ε∞ of exact exchange (DD-r²SCAN), the middle-range hybrid HISS and plain r²SCAN. Each has its own band edges and its own curves, along the line between the two charges' minima. A small v is a vacancy. These missed their lab check: 20 in HSE06, mostly in GaN, were too large by 0.17 eV on average (53% of their mean), as an offset and not a factor, though changes within a host were good to 28%."], "members": [{"member": "(+1/0)", "note": "Its own record has further notes. HSE06's and r²SCAN's rest on an extended curve.", "HSE06": 1.82, "DD-r²SCAN": 2.0, "HISS": 1.95}, {"member": "(0/-1)", "note": "Its own record has further notes. HSE06's, DD-r²SCAN's, HISS's and r²SCAN's rest on an extended curve.", "HSE06": 4.71, "DD-r²SCAN": 5.12, "HISS": 5.02, "r²SCAN": 4.05}]}, {"quantity": "the classical barrier to capturing an electron, in eV, where the level is in the gap and the curves give one under 2.5", "methods_and_checks": ["DFT, in supercells of 120 to 224 sites, with the screened hybrid HSE06, r²SCAN with 1/ε∞ of exact exchange (DD-r²SCAN), the middle-range hybrid HISS and plain r²SCAN. Each has its own band edges and its own curves, along the line between the two charges' minima. A small v is a vacancy. These missed their lab check: half of 16 in HSE06 were 0.12 to 2.3 eV where the measured activation energy is under 0.09, so a high one doesn't show that the real capture is slow."], "members": [{"member": "(+1/0)", "note": "Its own record has further notes. HSE06's is over 2.5. r²SCAN's rests on an extended curve."}, {"member": "(0/-1)", "note": "Its own record has further notes. HSE06's, DD-r²SCAN's and r²SCAN's rest on an extended curve.", "DD-r²SCAN": 0.08}]}, {"quantity": "the classical barrier to capturing a hole, in eV, where the level is in the gap and the curves give one under 2.5", "methods_and_checks": ["DFT, in supercells of 120 to 224 sites, with the screened hybrid HSE06, r²SCAN with 1/ε∞ of exact exchange (DD-r²SCAN), the middle-range hybrid HISS and plain r²SCAN. Each has its own band edges and its own curves, along the line between the two charges' minima. A small v is a vacancy. These missed their lab check: half of 16 in HSE06 were 0.12 to 2.3 eV where the measured activation energy is under 0.09, so a high one doesn't show that the real capture is slow."], "members": [{"member": "(+1/0)", "note": "Its own record has further notes. HSE06's and r²SCAN's rest on an extended curve.", "HSE06": 0.04, "HISS": 0.0}, {"member": "(0/-1)", "note": "Its own record has further notes.", "HSE06": 0.07, "r²SCAN": 0.01}]}]}